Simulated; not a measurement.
{"formula": "AcBiSnO6", "space_group": "P-31c", "property": "band gap", "method": {"name": "HSE06, without phonons or spin–orbit coupling, but for the values that name the coupling", "program": "dft", "known_error": "In our tests on 31 oxides and halides of Zn, Cd, Ga, In, Ge, Sn or Sb, HSE06's gap was nearly always narrower than the measured one, by 0.55 eV on average."}, "notes": ["HSE06's band edges were sought on its k-mesh, at points where the ground state's bands lie at or near their edges, and where its own levels pointed to a narrower gap. So a place that symmetry doesn't fix is usually taken from those bands, and is only rough.", "The change that spin–orbit coupling makes to the gap is from HSE06 made self-consistent with it.", "Coordinates of k are in the reciprocal axes of the conventional cell."], "values": {"band_gap_eV": 3.41, "gap_type": "indirect", "valence_top_at": "near k = (0.14, 0.14, 0.25)", "conduction_bottom_at": "Γ", "least_direct_gap_eV": 3.48, "least_direct_gap_at": "Γ", "band_gap_with_spin_orbit_eV": 3.38, "gap_type_with_spin_orbit": "direct, or nearly so", "least_direct_gap_with_spin_orbit_eV": 3.38}, "structure": {"cell": {"a": 5.493, "c": 10.813}, "sites": [["Bi", "2c", "1/3", "2/3", 0.25], ["Ac", "2b", 0, 0, 0], ["Sn", "2d", "2/3", "1/3", 0.25], ["O", "12i", 0.0044, 0.3721, 0.6429]], "relaxed_in": "r²SCAN", "starting_structure": "a calculated one from the Alexandria database"}, "ground_state": {"method": "r²SCAN", "program": "dft", "energy_above_hull_meV_per_atom": 0, "band_gap_eV": 2.43, "band_gap_with_spin_orbit_eV": 2.43, "magnetic_order": "none"}, "run_times": {"this_property": ["HSE06 single point with band energies (18 atoms, 48 k-points, bands at 3 k-points): 44 s on 32 vCPUs (Intel Xeon).", "HSE06 single point with band energies (18 atoms, 18 k-points, bands at 1 k-point): 20 s on 16 vCPUs (Intel Xeon).", "HSE06+SOC single point with band energies (18 atoms, 18 k-points, bands at 1 k-point): 7.4 min on 32 vCPUs (Intel Xeon).", "Together these used 4.4 vCPU-hours."]}}